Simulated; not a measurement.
{"formula": "C3H4FeO5", "space_group": "Pc", "property": "band gap and magnetic moments under pressure", "method": {"name": "r²SCAN+U+rVV10 (U = 2.5 eV on Fe), from cells of slightly less and more volume with the shape and atoms relaxed, at 0 K", "program": "dft", "known_error": "In our tests of r²SCAN on nine mostly stiff crystals without moments, the gap's dE/d ln V was on average 1.0 eV from the measured one and its dE/dP 7 meV per GPa, though a soft crystal's error per GPa can be many times that, and those tests say nothing of a magnet's slopes."}, "notes": ["Its molecules, chains or layers are only weakly bound to one another, so the modulus, and any slope per GPa, is rough.", "The remaining notes are on the crystal's structure and ground state.", "In our tests on oxides, the gap in r²SCAN with a U missed measured ones by 0.5 eV on average, and was about as often too wide as too narrow.", "r²SCAN+U+rVV10 can choose the wrong magnetic order, or give one to a crystal that really has none."], "caution": "The crystal's structure or ground state is in some doubt; see the notes after the results.", "values": {"gap_slope_with_pressure_meV_per_GPa": -65.1, "gap_slope_with_log_volume_eV": 1.52, "least_direct_gap_slope_with_log_volume_eV": 1.52, "log_moment_slope_with_log_volume": 0.0, "hydrostatic_bulk_modulus_GPa": 23.3}, "structure": {"cell": {"a": 9.255, "b": 6.056, "c": 9.282, "beta": 98.91}, "sites": [["Fe", "2a", 0, 0.2462, 0], ["Fe", "2a", 0.2787, 0.255, 0.5441], ["H", "2a", 0.3795, 0.1034, 0.2084], ["H", "2a", 0.5874, 0.2163, 0.1384], ["H", "2a", 0.5636, -0.0119, 0.4986], ["H", "2a", 0.6116, 0.0703, 0.6832], ["H", "2a", 0.7034, 0.4501, 0.8776], ["H", "2a", 0.6483, 0.4284, 0.5352], ["H", "2a", 0.7327, 0.2623, 0.4141], ["H", "2a", 0.8855, 0.3983, 0.6329], ["C", "2a", 0.0531, 0.1056, 0.2996], ["C", "2a", 0.2269, 0.3943, 0.8279], ["C", "2a", 0.3605, 0.4718, 0.2956], ["C", "2a", 0.5496, 0.0492, 0.1102], ["C", "2a", 0.7302, 0.4262, 0.4626], ["C", "2a", 0.922, 0.0324, 0.725], ["O", "2a", 0.1025, 0.0686, 0.4328], ["O", "2a", 0.1025, 0.2429, 0.2203], ["O", "2a", 0.1765, 0.2589, 0.7326], ["O", "2a", 0.177, 0.4323, 0.9456], ["O", "2a", 0.3958, 0.0332, 0.1181], ["O", "2a", 0.4163, 0.4636, 0.6888], ["O", "2a", 0.4003, 0.3052, 0.373], ["O", "2a", 0.8699, 0.0251, 0.0985], ["O", "2a", 0.8794, 0.1956, 0.7917], ["O", "2a", 0.8718, 0.4808, 0.5418]], "relaxed_in": "r²SCAN+U+rVV10 (U = 2.5 eV on Fe)", "starting_structure": "a measured one from the Crystallography Open Database"}, "ground_state": {"method": "r²SCAN+U+rVV10", "program": "dft", "energy_above_hull_meV_per_atom": 160, "band_gap_eV": 2.22, "magnetic_order": "antiferromagnetic"}, "notes_on_the_results": {"notes": ["With 2% less and more volume (steps of 0.02 in ln V), and the shape and atoms relaxed, in the same magnetic order, the pressure changes by +0.51 and −0.43 GPa, which is a bulk modulus of 23.3 GPa. Each 1% of volume changes a by 0.42%, b by 0.34% and c by 0.26%, and the angles too.", "The r²SCAN+U+rVV10 gap changes by −32 meV when squeezed and by +28 meV when stretched, so dE/d ln V is 1.52 eV and dE/dP is −65.1 meV per GPa.", "The gap stays direct, so the least direct gap has nearly the same slope.", "The integral of the spin density's size, which is 0.31 μB per atom, changes by 0.00% when squeezed and by −0.01% when stretched, so d ln m/d ln V is 0.00.", "The remaining notes are on the crystal's structure and ground state.", "The crystal's relaxation moved far from the starting structure.", "Its volume ends 5% smaller than in the measured structure from which it began. The calculation leaves out thermal and zero-point expansion."]}, "run_times": {"this_property": ["r²SCAN+U+rVV10 relaxation in a fixed cell, 9 runs (52 atoms, 72 k-points, spin-polarised): from 4.5 min (3 steps) to 12 min (10 steps) on 16 vCPUs (AMD EPYC), summing to 75 min.", "r²SCAN+U+rVV10 single point with band energies, 3 runs (52 atoms, 72 k-points, spin-polarised): from 2.7 min (bands at 68 k-points) to 3.0 min (bands at 82 k-points) on 16 vCPUs (AMD EPYC), summing to 8.7 min.", "Together these used 22 vCPU-hours."]}}